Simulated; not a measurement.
{"formula": "Na2LiRhO4", "space_group": "P2/m", "property": "refractive index and optical absorption", "method": {"name": "r²SCAN by independent particles, moved to HSE06's gap, without excitons, local fields, phonons or spin–orbit coupling", "program": "dft", "known_error": "We have no test on magnets, and in our tests on 54 other crystals with direct gaps over 1.2 eV, it missed the refractive index measured below the gap by 3% on average."}, "notes": ["The onsets share the error of HSE06's gap. In our one test on a magnet of a 4d or 5d metal HSE06's gap was about 2 eV wider than the measured one, and in 44 magnetic insulators of 3d metals it missed by 0.7 eV on average.", "The remaining notes are on the crystal's structure and ground state.", "r²SCAN can choose the wrong magnetic order, or give one to a crystal that really has none."], "caution": "Some of these results are doubtful; see the notes after them.", "structure": {"cell": {"a": 5.17, "b": 3.086, "c": 5.486, "beta": 107.86}, "sites": [["Na", "1a", 0, 0, 0], ["Na", "1e", 0.5, 0.5, 0], ["Li", "1f", 0, 0.5, 0.5], ["Rh", "1g", 0.5, 0, 0.5], ["O", "2m", 0.2666, 0, 0.7051], ["O", "2n", 0.2786, 0.5, 0.2975]], "relaxed_in": "r²SCAN", "starting_structure": "a calculated one from the Alexandria database"}, "values": {"refractive_index_at_long_wavelengths": 2.41, "electronic_permittivity": 5.83, "refractive_index_at_589_nm": 2.85, "refractive_index_at_589_nm_by_polarisation": {"at 49° from c": 2.29, "along b": 2.55, "at 31° from a": 3.54}, "birefringence_at_long_wavelengths": 0.724, "birefringence_at_589_nm": 1.247, "abbe_number": null, "onset_of_direct_absorption_at_1_per_μm_eV": 2.32, "onset_above_band_gap_eV": 0.24, "onset_of_direct_absorption_at_10_per_μm_eV": 2.52, "direct_absorption_at_589_nm_per_μm": 0, "efficiency_of_an_ideal_solar_cell_0.5_μm_thick_by_direct_absorption_percent": 13.9}, "ground_state": {"method": "r²SCAN", "program": "dft", "energy_above_hull_meV_per_atom": 0, "magnetic_order": "antiferromagnetic"}, "notes_on_the_results": {"notes": ["Every transition is moved up by 1.23 eV, which makes the least direct gap 2.31 eV, as in HSE06. The band gap in HSE06 is 2.08 eV, and without phonons nothing is absorbed between the two.", "The transition across r²SCAN's least direct gap is weak: its Kane energy 2|p|²/m is 0.02 eV, as a mean over polarisations. That is summed over the 2 transitions within about 0.03 eV of the lowest. The first transition at that point whose mean Kane energy is 1 eV or more lies 2.83 eV higher.", "Some polarisation reaches 1 per μm at 2.31 eV, and at 2.50 eV all of them do, a spread of 0.19 eV. The first polarisation lies at 32° from c and the last at 51° from c, 83° apart.", "Up to 9 eV, the mean ε₂, smoothed by 0.1 eV, has 5 peaks, of which the lowest in energy and the most prominent are 7.7 at 2.6 eV, 8.3 at 3.4 eV, 6.3 at 6.3 eV and 7.9 at 7.5 eV.", "The mean index rises by 1.3596 from 656 to 486 nm, for an Abbe number of 1.4, which doesn't count, since the crystal absorbs at or near those wavelengths.", "Sunlight (AM1.5G) offers 12.9 mA/cm² above the band gap of 2.08 eV, of which a film 500 nm thick on a mirror, with no reflection at its front, absorbs 8.5 by direct transitions. With only the radiative loss of a perfect absorber with that gap, a film's efficiency would be 13.9%. That is as uncertain as the absorption near the edge.", "The shift exceeds the gap that it corrects, so the strength of the absorption near the edge is uncertain. Where that absorption is strong, the index is uncertain too, even at long wavelengths. In a magnet one shift for all transitions is crude, and those within an ion's own shell, which colour many such crystals, are missing.", "The remaining notes are on the crystal's structure and ground state.", "Without a U, the gap in r²SCAN of a compound with moments on an open d shell can be several times too narrow.", "The ground state leaves out spin–orbit coupling, which is strong on Rh, and can change or remove the moments, and with them the order and any gap."]}, "run_times": {"this_property": ["HSE06 single point with band energies (16 atoms, 48 k-points, bands at 7 k-points, spin-polarised): 19 s on 16 vCPUs (AMD EPYC).", "r²SCAN single point with independent-particle optics (16 atoms, 216 k-points, 113 bands, k·p interpolation between the k-points, spin-polarised): 42 s on 16 vCPUs (Intel Xeon).", "r²SCAN single point with independent-particle optics (16 atoms, 216 k-points, 1 k-point for the optics, 30 empty bands, spin-polarised): 27 s on 16 vCPUs (Intel Xeon).", "Together these used 23 vCPU-minutes."]}}